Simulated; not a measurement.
{"formula": "Mg5HfIr6", "space_group": "Cmmm", "property": "plasma frequency and Fermi velocity", "method": {"name": "r²SCAN", "program": "The DFT code and BoltzTraP2 26.3.1", "known_error": "In our tests on 28 metals, its plasma frequencies missed the measured ones by 13% in the median and were mostly too high, most of all in the magnets Fe and FeSn, at 1.7 and 2.6 times the measured."}, "notes": ["BoltzTraP2 interpolated the bands from 3531 irreducible k-points. The sums over the Fermi surface are at 300 K, without spin–orbit coupling. The plasma frequency is Drude's, unscreened. All electrons are taken to have one mean free path λ, which isn't calculated. Correlations that make electrons heavier are left out."], "structure": {"cell": {"a": 4.415, "b": 13.204, "c": 6.239}, "sites": [["Mg", "2a", 0, 0, 0], ["Mg", "4i", 0, 0.3339, 0], ["Mg", "4j", 0, 0.3311, 0.5], ["Hf", "2d", 0, 0, 0.5], ["Ir", "4l", 0, 0.5, 0.2473], ["Ir", "8n", 0, 0.1673, 0.2478]], "relaxed_in": "r²SCAN", "starting_structure": "a calculated one from the Alexandria database"}, "values": {"plasma_frequency_eV": 6.69, "rms_fermi_velocity_1e5_m_per_s": 8.48, "resistivity_times_mean_free_path_1e-16_ohm_m2": 9.7, "lowest_plasma_frequency_eV": 6.44, "highest_plasma_frequency_eV": 6.98, "resistivity_times_mean_free_path_along_best_axis_1e-16_ohm_m2": 9.0, "resistivity_times_mean_free_path_along_worst_axis_1e-16_ohm_m2": 10.3}, "ground_state": {"method": "r²SCAN", "program": "dft", "energy_above_hull_meV_per_atom": 34, "magnetic_order": "none"}, "notes_on_the_results": {"notes": ["The plasma frequency is 6.98 eV along a, 6.66 along b and 6.44 along c, with a root mean square of 6.69. On their own k-mesh, these sums have 0.36 states per eV and atom at the Fermi level.", "The resistivity times λ is 9.00 × 10⁻¹⁶ Ω m² along a, 9.94 along b and 10.3 along c, with a harmonic mean of 9.70."]}, "run_times": {"this_property": ["r²SCAN single point with band energies, 12 runs (12 atoms, 270 k-points): from 13 s (bands at 88 k-points) to 35 s (bands at 1,177 k-points) on 16 vCPUs (AMD EPYC), summing to 4.4 min.", "BoltzTraP2, band interpolation and Boltzmann transport, 4 runs (12 atoms, 7 bands): from 15 s (88 irreducible k-points) to 29 s (1,296 irreducible k-points) on 4 vCPUs (AMD EPYC), summing to 81 s.", "BoltzTraP2, band interpolation and Boltzmann transport (12 atoms, 7 bands, 3,531 irreducible k-points): 45 s on 32 vCPUs (Intel Xeon).", "Together these used 1.7 vCPU-hours."]}}